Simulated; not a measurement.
{"formula": "La4Ir2Se", "space_group": "R-3m", "property": "relaxed structure and formation energy", "method": {"name": "r²SCAN+rVV10", "program": "our DFT code", "known_error": "On layered crystals in our tests, it missed measured formation enthalpies by 0.08 eV per atom and volumes by 1.9% on average. Its competing phases and elements may have used any of our builds. Put on one zero, their energies agreed within 0.13 meV per atom in nine of ten, but about one magnetic run in fifty ended in another state."}, "notes": ["A learned potential took the relaxation's first steps, and DFT finished it. No distortion of lower symmetry was looked for, except any that an order of spins or orbitals brings, so the crystal may be unstable against one.", "The values with spin–orbit coupling rest on a further run, with no atom moved. All the others leave it out. In our tests on six compounds, our DFT code and VASP differed by 0.01 eV per atom on average in the coupling's effect on the formation energy.", "The hull is built from a list of measured and predicted phases of these elements, in the same method. Most of those were relaxed by a learned potential and then loosely by DFT, which in a few left the potential's cell as it was.", "In our tests the cohesive energies of 22 transition metals missed by 0.4 eV per atom on average, and a compound carries its elements' errors in proportion.", "The states at the Fermi level are averaged over about 0.1 eV.", "A label such as La1 counts that element's sites, in the structure's order.", "The formation energy is relative to double hcp La, fcc Ir and trigonal Se.", "Our list of phases has no other structure of this formula, so none was compared."], "values": {"formation_energy_eV_per_atom": -1.129, "energy_above_hull_meV_per_atom": 27, "cohesive_energy_eV_per_atom": 6.1, "band_gap_eV": 0.0, "states_at_fermi_level_per_eV_per_atom": 0.31, "unenhanced_sommerfeld_coefficient_mJ_per_K2_per_mol_of_atoms": 0.74, "density_g_per_cm3": 8.07, "volume_Å3_per_atom": 29.94, "magnetic_order": "none", "formation_energy_with_spin_orbit_eV_per_atom": -1.099, "band_gap_with_spin_orbit_eV": 0.0, "states_at_fermi_level_with_spin_orbit_per_eV_per_atom": 0.35, "dimensions_of_bonding": 2, "is_polar": false, "nearest_neighbours_Å": {"La–Ir": 2.83, "La–Se": 3.15}, "neighbours": {"La1": "3 Ir at 2.83 Å", "La2": "3 Ir at 2.95 Å and 3 Se at 3.15 Å", "Ir": "6 La (3 at 2.83 and 3 at 2.95 Å) [octahedron, angles 86 to 96°]", "Se": "6 La at 3.15 Å [SeLa₆ octahedron, angles 84 to 96°]"}, "shortest_distances_of_other_pairs_Å": {"La–La": 3.95}, "lowest_mixture_of_other_formulas": [{"formula": "La5Ir3", "space_group": "P4/ncc", "share_of_atoms": 0.571, "formation_energy_eV_per_atom": -0.695, "structure_is_from": "the Materials Project"}, {"formula": "La3IrSe2", "space_group": "Fddd", "share_of_atoms": 0.429, "formation_energy_eV_per_atom": -1.77, "structure_is_from": "Alexandria"}], "energy_above_that_mixture_meV_per_atom": 27}, "structure": {"cell": {"a": 4.21, "c": 40.967}, "sites": [["La", "6c", 0, 0, 0.1246], ["La", "6c", 0, 0, 0.2846], ["Ir", "6c", 0, 0, 0.4228], ["Se", "3a", 0, 0, 0]], "relaxed_in": "r²SCAN+rVV10", "before_relaxation": {"source": "a calculated one from the Alexandria database", "space_group": "R-3m", "cell": {"a": 4.237, "c": 41.328}, "sites": [["La", "6c", 0, 0, 0.124], ["La", "6c", 0, 0, 0.2849], ["Ir", "6c", 0, 0, 0.4223], ["Se", "3a", 0, 0, 0]]}}, "notes_on_the_results": {"notes": ["Through its 3 Se, La2 shares edges with 3 La, and corners with 9 La (La–Se–La 84 to 180°). That count leaves out Ir.", "The strongest bonds, judged by their lengths, form layers, and the shortest contact between those is La–La at 4.22 Å.", "The relaxed crystal is itself among the listed phases, one from Alexandria.", "No lower state came from starting with parallel or opposed spins."]}, "run_times": {"relaxation_and_ground_state": ["The learned potential PET-MAD, first guess at the structure, which DFT may not use (7 atoms): 13 s on 4 vCPUs (Intel Xeon).", "Our DFT code, r²SCAN+rVV10 single point, 9 runs (7 atoms): from 8 s (169 k-points, light settings) to 20 s (169 k-points, spin-polarised, light settings) on 4 vCPUs (AMD EPYC), summing to 2.0 min.", "Our DFT code, r²SCAN+rVV10 single point, 3 runs (14 atoms, spin-polarised, light settings): from 11 s (100 k-points) to 21 s (98 k-points) on 16 vCPUs (AMD EPYC), summing to 52 s.", "Our DFT code, r²SCAN+rVV10 relaxation (7 atoms, 196 k-points, 6 steps): 11 s on 16 vCPUs (AMD EPYC).", "Our DFT code, r²SCAN+rVV10 single point with band energies (7 atoms, 256 k-points, bands at 111 k-points): 9 s on 16 vCPUs (AMD EPYC).", "Our DFT code, r²SCAN+rVV10 single point with density of states (7 atoms, 98 k-points, 784-point k-mesh for the density of states): 23 s on 4 vCPUs (AMD EPYC).", "Our DFT code, r²SCAN+rVV10+SOC single point with density of states (7 atoms, 98 k-points, 784-point k-mesh for the density of states): 20 s on 16 vCPUs (AMD EPYC).", "Together these used 35 vCPU-minutes."]}}